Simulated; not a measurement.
{"formula": "Ba3NiSb2O9", "space_group": "P-3m1", "property": "orbital make-up of the electronic states", "method": {"name": "r²SCAN+U (U = 2.4 eV on Ni), with Löwdin's projections of the states", "program": "our DFT code", "known_error": "In our tests on eleven compounds of Cr to Ni, VASP's U, which acts on other orbitals than our DFT code's, gave the d states 1 to 9 points more of the valence edge, in one made the lowest empty state another band's, and moved the d states' centre up by up to 0.4 eV and the anion's p down by up to 0.6 in the five where those were compared, while another choice of orbitals often changes a share by 10 to 60% of itself."}, "notes": ["Our DFT code projects the states on free atoms' orbitals, made orthogonal by Löwdin's method, and our own script averages over energy, so counts and shares are approximate.", "A shell's centre is the mean energy of the middle 80% of its filled states, over all its element's atoms, and its marks are the means around their 10% and 90% points. Its count includes its share of the bonds, so a formally empty shell has one too.", "What a shell has below the lowest energy that is counted, as in the 2s bands of N, O and F, is left out, so its count can be short.", "Energies are from the valence-band top, and states are counted down to −12 eV, or −17 for Ba 5p and Sb 5s. A shell may have gaps between its marks, so its centre is a mean and needn't be a level. Weight in a distant band can pull a mark far out, and the centre too.", "The U lowers the filled states of the shell that it acts on and raises the empty ones, so these figures depend on its size.", "The shares of the highest filled and the lowest empty state are means over any states that are degenerate with them. Those within 0.3 eV can differ, since a flatter band nearby can outweigh that state.", "The rest of the states lies in shells that aren't named, such as most elements' outer s, or in no orbital, as between the atoms. Most metals' empty p shells aren't projected on, so their neighbours' counts and shares take in part of that weight.", "The empty d shell of Ba is projected on for the shares, and not for the counts.", "The d shell of Ba is wide enough to take in part of the neighbours' states, so its weight in the filled states can be too high.", "These states are calculated without spin–orbit coupling, which would split Ba 5p and Sb 5p.", "The remaining notes are on the crystal's structure and ground state.", "In our tests on oxides of divalent Mn or Ni, the gap in r²SCAN with a U was mostly too narrow, by up to 1.8 eV.", "r²SCAN+U can choose the wrong magnetic order, or give one to a crystal that really has none."], "caution": "The crystal's structure or ground state is in some doubt; see the notes after the results.", "structure": {"cell": {"a": 5.762, "c": 7.093}, "sites": [["Ba", "1a", 0, 0, 0], ["Ba", "2d", "1/3", "2/3", 0.345], ["Ni", "1b", 0, 0, 0.5], ["Sb", "2d", "1/3", "2/3", 0.8274], ["O", "3e", 0.5, 0, 0], ["O", "6i", 0.1703, 0.8297, 0.6766]], "relaxed_in": "r²SCAN+U (U = 2.4 eV on Ni)", "starting_structure": "a calculated one from the Alexandria database"}, "values": {"filled_shells": {"Ba 5p": {"electrons_per_atom": 5.9, "centre_eV": -10.15, "lower_mark_eV": -10.5, "upper_mark_eV": -8.7}, "Ni 3d": {"electrons_per_atom": 8.2, "centre_eV": -2.6, "lower_mark_eV": -4.7, "upper_mark_eV": -0.6}, "Sb 5s": {"electrons_per_atom": 0.7, "centre_eV": -8.07, "lower_mark_eV": -9.4, "upper_mark_eV": -5.4}, "Sb 5p": {"electrons_per_atom": 1.1, "centre_eV": -4.62, "lower_mark_eV": -7.4, "upper_mark_eV": -2.0}, "O 2p": {"electrons_per_atom": 5.2, "centre_eV": -1.93, "lower_mark_eV": -5.6, "upper_mark_eV": -0.4}}, "shares_within_0.3_eV_of_the_valence_band_top_percent": {"O 2p": 87, "Ni 3d": 9, "Ba 5d": 2, "the rest": 2}, "shares_within_0.3_eV_of_the_conduction_band_bottom_percent": {"Sb 5s": 39, "O 2p": 21, "Sb 5p": 8, "the rest": 31}, "shares_of_the_highest_filled_state_percent": {"O 2p": 88, "Ni 3d": 9, "Ba 5d": 1, "the rest": 2}, "shares_of_the_lowest_empty_state_percent": {"Sb 5s": 40, "O 2p": 17, "Sb 5p": 8, "the rest": 34}}, "ground_state": {"method": "r²SCAN+U", "program": "our DFT code", "energy_above_hull_meV_per_atom": 0, "magnetic_order": "antiferromagnetic"}, "notes_on_the_results": {"notes": ["The highest energy at which Ba 5p holds most of the states is −9.79 eV, with no empty range between that and the next filled states.", "The remaining notes are on the crystal's structure and ground state.", "A non-collinear magnetic order, of which none was calculated, is likely to be lower."]}, "run_times": {"this_property": ["Our DFT code, r²SCAN+U single point with density of states, 2 runs (30 atoms, 5×5×5 k-mesh, 11×11×11 k-mesh for the density of states, spin-polarised): 4.0 min each on 16 vCPUs (AMD EPYC).", "Of these, the runs added for the analysis of the shells (methods run: r²SCAN+U) used 65 vCPU-minutes.", "Of these, the runs added for the analysis of the band edges (methods run: r²SCAN+U) used 65 vCPU-minutes.", "A calculation may also rest on runs that weren't added for it."]}}